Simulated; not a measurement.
{"formula": "Ni3TeSe", "space_group": "P2_1/m", "property": "magnetic moments under pressure", "method": {"name": "r²SCAN, from cells of slightly less and more volume with the shape and atoms relaxed, at 0 K", "program": "dft", "known_error": "In our tests of r²SCAN on three strongly magnetic metals, the net moment's fall with pressure was within 12% of the measured one in two of them, but three times too small in YFe₂, and in 29 crystals whose d ln m/d ln V was 1 or more, another meta-GGA found no magnetic order in half, and typically differed by a factor of two in the rest."}, "notes": ["The values leave out spin–orbit coupling.", "The remaining notes are on the crystal's structure and ground state.", "r²SCAN can give a metal moments that are too large, or that the real one lacks, and can choose the wrong order."], "values": {"log_moment_slope_with_log_volume": 3.85, "hydrostatic_bulk_modulus_GPa": 84.9}, "structure": {"cell": {"a": 5.923, "b": 3.663, "c": 7.354, "beta": 90.49}, "sites": [["Ni", "2e", 0.0147, 0.25, 0.3797], ["Ni", "2e", 0.3134, 0.25, 0.6343], ["Ni", "2e", 0.9839, 0.25, 0.8657], ["Te", "2e", 0.7109, 0.25, 0.1207], ["Se", "2e", 0.7203, 0.25, 0.6157]], "relaxed_in": "r²SCAN", "starting_structure": "a calculated one, made by putting other elements into a structure from the Materials Project or the Crystallography Open Database and relaxing it with the learned potential PET-OMat"}, "ground_state": {"method": "r²SCAN", "program": "dft", "energy_above_hull_meV_per_atom": 61, "magnetic_order": "antiferromagnetic"}, "notes_on_the_results": {"notes": ["With 2% less and more volume (steps of 0.02 in ln V), and the shape and atoms relaxed, in the same magnetic order, the pressure changes by +1.82 and −1.57 GPa, which is a bulk modulus of 84.9 GPa. Each 1% of volume changes a by 0.36%, b by 0.33% and c by 0.31%, and the angles too.", "The integral of the spin density's size, which is 0.32 μB per atom, changes by −7.34% when squeezed and by +8.04% when stretched, so d ln m/d ln V is 3.85."]}, "run_times": {"this_property": ["r²SCAN relaxation in a fixed cell, 7 runs (20 atoms, 270 k-points, spin-polarised): from 37 s (2 steps) to 3.2 min (4 steps) on 16 vCPUs, summing to 15 min."]}}